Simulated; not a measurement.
{"formula": "Si2SeS3", "space_group": "Cm", "property": "second-order optical susceptibility", "method": {"name": "r²SCAN perturbation theory to third order, for the electrons at low frequency with the ions held, on the structure from r²SCAN+rVV10", "program": "The DFT code, with our own scripts for the figures over directions", "known_error": "In our tests on 17 crystals with gaps over 1.5 eV in r²SCAN, a main entry was typically 15% from the one measured with infrared light and at worst 3 times it, in NaNO₂, and small entries were far rougher."}, "notes": ["The response has local fields but no excitons, and keeps r²SCAN's own gap, which is about 3.0 eV on its k-mesh, though a mesh can miss the band edges.", "d is half of χ⁽²⁾, in Voigt's notation with x along a, y along b and z normal to both. Symmetry, and Kleinman's at low frequency, gives the entries that aren't listed, and all change sign in the inverted crystal.", "A powder's d is Kurtz and Perry's root mean square over orientations, which ignores phase matching. The largest d is a size, without its sign.", "The remaining notes are on the crystal's structure and ground state.", "The gap in r²SCAN+rVV10 is typically 20 to 30% too narrow, by our tests."], "values": {"powder_d_pm_per_V": 0.91, "largest_d_with_pump_and_harmonic_polarised_alike_pm_per_V": 1.61, "light_polarised_for_that_d": "at θ = 70° from z and φ = 0° from x", "d_pm_per_V": {"d11": 1.34, "d33": 0.9, "d31": 0.52, "d32": 0.41, "d12": 0.18, "d13": -0.01}, "refractive_indices_for_light_polarised": {"at θ = 57° from z and φ = 180° from x": 1.862, "at θ = 33° from z and φ = 0° from x": 1.946, "along b": 2.253}, "miller_ratio_pm_per_V": 0.03}, "structure": {"cell": {"a": 11.173, "b": 5.597, "c": 5.618, "beta": 119.97}, "sites": [["Si", "4b", 0, 0.2472, 0], ["Se", "2a", 0.3722, 0, 0.6461], ["S", "2a", 0.1181, 0, 0.9115], ["S", "2a", 0.6164, 0, 0.3186], ["S", "2a", 0.8865, 0, 0.1012]], "relaxed_in": "r²SCAN+rVV10", "starting_structure": "a calculated one from the Open Quantum Materials Database"}, "ground_state": {"method": "r²SCAN+rVV10", "program": "dft", "energy_above_hull_meV_per_atom": 13, "magnetic_order": "none"}, "notes_on_the_results": {"notes": ["Miller's ratio is the powder's d over the cube of the mean linear susceptibility. The run bounds its own numerical error at 0.01 pm/V in an entry of d."]}, "run_times": {"this_property": ["r²SCAN DFPT Raman tensors and χ⁽²⁾ with their ground state (6 atoms, 3×3×3 k-mesh, 5×5×5 k-mesh for the density and further k-points of its own for the field's response): 25 s on 16 vCPUs (AMD EPYC)."]}}